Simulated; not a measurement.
{"formula": "PtN2", "space_group": "Pa-3", "property": "point defect", "of": {"defect": "O on N's site"}, "method": {"name": "r²SCAN supercell at one k-point, searched from several starting structures in PBEsol, relaxed in VASP, given its energies by single points in our DFT code, corrected for its size, and set against HSE06's band edges", "program": "VASP 6.6.1 for the supercells' structures, with our DFT code for their energies, our DFT code for the band edges and the permittivity, and pydefect 0.10.1 for the correction", "known_error": "Twenty donors' levels were 0.15 eV from measured ones on average, but the seven deeper than 0.1 eV were 0.4 off and the worst 1.4; formation energies were 0.5 eV off for Schottky and Frenkel pairs, nearly all in halides, and a like calculation of neutral oxygen vacancies was 0.8 eV off. All those tests but the oxygen vacancies' had VASP's energies for the supercells, and not our DFT code's. The cells weren't relaxed again in our DFT code, which would usually change the energies only slightly. A capture's relaxation and emission peak are more sensitive to that."}, "notes": ["Charges from +1 to −1 were calculated, in a supercell of 96 atoms whose images lie 9.6 Å apart. There, at one mean-value k-point, away from Γ, VASP relaxed ten defect structures with PBEsol, and then, with r²SCAN, the best at each charge that the defect held. A relaxation stops, often at its first step in the second functional, once it is predicted to gain under 4 meV more in the first or 8 meV in the second, and that gain is counted. One that runs out of steps may have up to 50 meV left. The size correction (after Kumagai and Oba) uses a static permittivity of 19.2.", "The remaining notes are on the crystal's structure and ground state.", "The gap in r²SCAN is typically 20 to 30% too narrow, by our tests."], "caution": "Some of these results are doubtful; see the notes after them.", "values": {"host_band_gap_eV": 2.45, "stable_charges": [1, 0, -1], "transition_levels": [{"charges": "+1/0", "above_valence_band_eV": 1.49, "below_conduction_band_eV": 0.96}, {"charges": "0/-1", "above_valence_band_eV": 2.44, "below_conduction_band_eV": 0.01}], "formation_energy_with_fermi_level_at_valence_band_top_eV": {"+1": -0.12, "0": 1.37, "-1": 3.8}, "formation_energy_with_fermi_level_in_mid_gap_eV": 1.1, "growth_for_these_energies": {"chemical_potentials_from_elements_at_0_K_eV": {"O": -1.1, "N": 0.0}, "in_equilibrium_with": ["the phases into which the crystal would decompose, in its place", "O₂ gas at 1000 K and 1 bar"]}, "unpaired_electrons": {"+1": 0, "0": 1, "-1": 0}, "capture_of_a_carrier": {"charge_before": 0, "captures": "hole", "zero_phonon_line_eV": 1.49, "relaxation_energy_eV": 0.9, "mean_phonon_energy_meV": 41, "huang_rhys_factor": 21.8, "classical_barrier_to_nonradiative_capture_eV": 0.09, "emission_peak_if_radiative_eV": 0.59, "emission_width_at_300_K_eV": 0.56}}, "structure": {"cell": {"a": 4.82}, "sites": [["Pt", "4a", 0, 0, 0], ["N", "8c", 0.4151, 0.4151, 0.4151]], "relaxed_in": "r²SCAN", "starting_structure": "a calculated one from the Open Quantum Materials Database"}, "ground_state": {"method": "r²SCAN", "program": "our DFT code", "energy_above_hull_meV_per_atom": 359, "magnetic_order": "none"}, "notes_on_the_results": {"notes": ["Aligned by the mean electrostatic potential, HSE06's valence-band top lies 0.46 eV below r²SCAN's, and its conduction-band bottom 0.37 eV above r²SCAN's, whose gap is 1.62 eV with the supercell's settings. These values leave out spin–orbit coupling, which narrows the ground state's gap by 0.02 eV. Unless it is said below, a deep level stays put while those edges move, so its depth changes by that edge's shift.", "The formation energies and levels are from single points in our DFT code with r²SCAN, at the same k-point, on the structures that VASP relaxed: the perfect cell's and the defect's at charges of +1, 0 and −1. The elements' energies are our DFT code's too, as the chemical potentials are. The structures, the spins, the orbitals that decide which states count and the relaxation that follows a capture are VASP's. So are r²SCAN's own gap and band edges above.", "At a charge of +1, it has 1 N at 1.49 Å, where N had 1 N at 1.42 Å. At a charge of 0, with one unpaired electron and 66% of the atoms' spin on one N, it has 3 Pt at 2.03 Å and 1 N at 2.10 Å, where N had 1 N at 1.42 Å and 3 Pt at 2.08 Å, and lies 0.3 Å off the site. At a charge of −1, it has 3 Pt at 1.99 Å and 1 N at 2.23 Å, where N had 1 N at 1.42 Å and 3 Pt at 2.08 Å, and lies 0.6 Å off the site.", "By these energies the crystal can't form from N₂ at 1000 K and 1 bar (−1.03 eV for N), so, of the growths that its competing phases allow, the one that needs the least of that gas is taken, whether or not it is the best. These energies put the crystal 349 meV per atom above its competing phases of other formulas, so it is taken as level with them, which narrows the chemical potentials' range or fixes them.", "At a charge of 0 the defect can capture a hole from the valence-band top, which frees 1.49 eV. The atoms then move, by 2.2 amu^½ Å in mass-weighted distance, and give 0.90 eV to phonons, so the emission peaks at 0.59 eV. By the forces that set off that motion, the phonons' mean energy is 41 meV, and so the Huang–Rhys factor is 22. That makes the band 0.46 eV wide at half its height in the cold, and 0.56 eV at 300 K. The two states' parabolas cross 0.09 eV up, which is the classical barrier to capture without light. Any error in HSE06's gap passes into these energies. Stiff modes rule the phonons' mean energy, so the Huang–Rhys factor is a lower bound. In our tests in GaN, this method's emission peaks were 0.15 to 0.9 eV too low.", "With the Fermi level less than 0.12 eV above the valence-band top its energy is below zero, so it would form until it had pushed the Fermi level back. No growth is in equilibrium with so unstable a crystal. Its own atoms' chemical potentials are on average 0.35 eV higher than those that are used, and one element's may be many times that, which would shift the formation energies, but not the levels.", "The level (0/−1) lies inside r²SCAN's own conduction band, and would leave the gap if it moved with that edge to HSE06's. The level (0/−1) lies so near the conduction-band bottom that the charge −1 may not be stable. Only the nearest neighbours are listed, so longer bonds may be left out. In such a compound of Pt, HSE06's gap may be too wide as well as too narrow, and the levels' depths err with it. The edges' error also passes into the formation energies of charged states, and of those with a shallow or localised carrier.", "The remaining notes are on the crystal's structure and ground state.", "Learned potentials relaxed some other structures of this formula and put them higher, and DFT didn't calculate them, so one may still be lower."]}, "run_times": {"this_property": ["Our DFT code, r²SCAN single point, 5 runs: from 3 s (12 atoms, 5×5×5 k-mesh) to 69 s (96 atoms, 1 k-point, spin-polarised) on 4 vCPUs, summing to 2.8 min.", "Our DFT code, HSE06 single point with band energies (12 atoms, 5×5×5 k-mesh, bands at 2 k-points): 32 s on 16 vCPUs (AMD EPYC).", "Our DFT code, r²SCAN single point with band energies (12 atoms, 250 k-points, bands at 4 k-points): 4 s on 4 vCPUs (AMD EPYC 9R45).", "Our DFT code, r²SCAN DFPT Γ-point phonons, permittivity and Born charges with their ground state (12 atoms, 128 k-points, 432-point k-mesh for the density and further k-points of its own for the field's response): 42 s on 4 vCPUs (AMD EPYC 9R45).", "pydefect, finite-size charge corrections, 11 runs: 3 to 4 s each on 4 vCPUs (AMD EPYC), summing to 38 s.", "Its runs, timed or not, include those on the perfect crystal, and any on an element, but not those behind its hull of competing phases."]}}